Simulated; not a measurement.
{"formula": "Ba2Co2F11", "space_group": "P3_2", "property": "relaxed structure and formation energy", "method": {"name": "r²SCAN+U (U = 2.3 eV on Co)", "program": "dft", "known_error": "On oxides and halides with a U in our tests, it missed measured formation enthalpies by 0.03 eV per atom and volumes by 1% on average. Its competing phases and elements may have used any of our builds. Put on one zero, their energies agreed within 0.13 meV per atom in nine of ten, but about one magnetic run in fifty ended in another state."}, "notes": ["The hull is built from a list of measured and predicted phases of these elements, in the same method. Most of those were relaxed by a learned potential and then loosely by DFT, which in a few left the potential's cell as it was.", "The energies of the metals with a U, and of O₂, F₂ and Cl₂, each have a shift that is fitted to measured formation enthalpies.", "In our tests on fluorides of Cr and Co, the method favoured the metal's higher valence by about 0.2 eV per metal atom, which bears on the energy above the hull.", "A label such as Ba1 counts that element's sites, in the structure's order.", "The formation energy is relative to bcc Ba, Co's fitted energy and F₂'s fitted energy.", "In our tests on five chlorides and bromides, the gap in r²SCAN with a U was up to 1.5 eV too narrow. We have tested no fluoride, whose gap may be several eV too narrow.", "r²SCAN+U can choose the wrong magnetic order, or give one to a crystal that really has none."], "caution": "Some of these results are doubtful; see the notes after them.", "values": {"formation_energy_eV_per_atom": -2.8, "energy_above_hull_meV_per_atom": 137, "band_gap_eV": 2.16, "gap_is_direct": false, "least_direct_gap_eV": 2.17, "density_g_per_cm3": 4.32, "volume_Å3_per_atom": 15.4, "magnetic_order": "ferrimagnetic", "kind_of_order_is_decided_in_this_method": true, "net_moment_μB_per_formula_unit": 1.0, "dimensions_of_bonding": 3, "is_polar": true, "nearest_neighbours_Å": {"Co–F": 1.8, "F–F": 1.95, "Ba–F": 2.61}, "neighbours": {"Ba1": "10 F (9 at 2.64 to 2.95 and 1 at 3.55 Å) [4 more F at 3.93 to 4.02 Å]", "Ba2": "10 F at 2.61 to 3.15 Å [2 more F at 3.44 to 3.50 Å]", "Co1": "6 F at 1.85 to 2.02 Å [CoF₆ octahedron, angles 80 to 107°]", "Co2": "6 F at 1.80 to 2.09 Å", "F1, F3, F6, F8 and F11": "1 Co at 1.85 to 1.92 Å and 2 Ba at 2.61 to 2.95 Å", "F2": "1 F at 1.95 Å and 2 Ba at 2.66 and 2.76 Å", "F4": "2 Co at 1.95 Å (141° apart)", "F5": "2 Co at 1.89 and 2.09 Å (104° apart) and 1 Ba at 2.86 Å", "F7": "1 Co at 1.80 Å and 2 Ba at 2.77 and 3.55 Å", "F9": "1 F at 1.95 Å and 3 Ba (1 at 2.64, 1 at 2.77 and 1 at 3.04 Å)", "F10": "2 Co at 2.02 and 2.06 Å (100° apart) and 2 Ba at 2.90 and 3.15 Å"}, "shortest_distances_of_other_pairs_Å": {"Co–Co": 3.14, "Ba–Co": 3.67}, "lowest_mixture_of_other_formulas": [{"formula": "BaCoF6", "space_group": "R-3", "share_of_atoms": 0.533, "formation_energy_eV_per_atom": -2.797, "structure_is_by_analogy": true}, {"formula": "BaCoF5", "space_group": "P2_12_12_1", "share_of_atoms": 0.467, "formation_energy_eV_per_atom": -3.095, "structure_is_by_analogy": true}], "energy_above_that_mixture_meV_per_atom": 137}, "structure": {"cell": {"a": 7.5, "c": 14.23}, "sites": [["Ba", "3a", 0.0215, 0.2261, 0], ["Ba", "3a", 0.496, 0.1677, 0.8293], ["Co", "3a", -0.0043, 0.7168, 0.9529], ["Co", "3a", 0.0828, 0.5348, 0.7715], ["F", "3a", -0.0192, 0.5491, 0.6524], ["F", "3a", 0.0382, 0.6126, 0.2356], ["F", "3a", 0.0196, 0.1412, 0.5623], ["F", "3a", 0.1647, 0.7908, 0.0657], ["F", "3a", 0.1697, 0.6171, 0.9113], ["F", "3a", 0.1983, 0.0302, 0.6791], ["F", "3a", 0.2273, 0.5494, 0.4232], ["F", "3a", 0.3843, 0.1003, 0.1648], ["F", "3a", 0.4003, 0.2931, 1.0175], ["F", "3a", 0.3831, 0.26, 0.4899], ["F", "3a", 0.553, 0.3862, 0.6728]], "relaxed_in": "r²SCAN+U (U = 2.3 eV on Co)", "before_relaxation": {"source": "a calculated one from the Materials Project", "space_group": "P3_2", "cell": {"a": 7.638, "c": 14.14}, "sites": [["Ba", "3a", 0.0058, 0.194, 0], ["Ba", "3a", 0.513, 0.2032, 0.8228], ["Co", "3a", 0.0012, 0.6919, 0.9435], ["Co", "3a", 0.1079, 0.5199, 0.7662], ["F", "3a", 0.0023, 0.5096, 0.6441], ["F", "3a", 0.0075, 0.4004, 0.1525], ["F", "3a", 0.0487, 0.183, 0.5594], ["F", "3a", 0.1207, 0.7381, 0.0719], ["F", "3a", 0.1703, 0.5742, 0.9105], ["F", "3a", 0.2204, 0.0532, 0.6702], ["F", "3a", 0.2303, 0.551, 0.4223], ["F", "3a", 0.3467, 0.0901, 0.1465], ["F", "3a", 0.3855, 0.3202, 0.9813], ["F", "3a", 0.3915, 0.3015, 0.4762], ["F", "3a", 0.5785, 0.3876, 0.6449]]}}, "notes_on_the_results": {"notes": ["DFT reaches this structure both by itself and after a learned potential has taken the relaxation's first steps. No distortion of lower symmetry was looked for, except any that an order of spins or orbitals brings, so the crystal may be unstable against one.", "The crystal's relaxation moved far from the starting structure.", "Through its 10 F, Ba1 shares a face with 1 Ba, edges with 3 Ba and 4 Co, and corners with 1 Ba and 2 Co. Through its 10 F, Ba2 shares a face with 1 Ba, edges with 3 Ba and 2 Co, and corners with 3 Ba and 4 Co. Through its 6 F, each Co shares edges with 3 Ba and 1 Co, and corners with 3 Ba and 1 Co (Co–F–Co 141°).", "Another structure of this formula, one from the Materials Project in space group P3_2 too but with its atoms arranged differently, lies 31 meV per atom below the crystal. That structure has a formation energy of −2.831 eV per atom and 15.0 Å³ per atom, and is listed with 45 atoms in its primitive cell. On its own mesh of k-points, that structure's gap is 1.6 eV in r²SCAN+U (a full calculation may find another magnetic order, and a gap that differs by about 1 eV).", "Occupations of the d shells' natural orbitals, out of 1 for each spin, with U = 2.3 eV on Co: Co1, majority 1.00 × 3, 0.99 × 2 and minority 1.00, 0.31, 0.21, 0.11 × 2; Co2, majority 1.00 × 3, 0.99 × 2 and minority 1.00, 0.30, 0.18, 0.15, 0.12.", "The electrons with a U may settle in several states, and this is the lowest that a search found in this cell.", "The band gap is indirect, from Γ to a point near k = (0.67, −0.33, 0.43). Both edges of the gap belong to the minority spin. The least direct gap within one spin lies at Γ. Here k is in the reciprocal axes of the conventional cell."]}, "run_times": {"relaxation_and_ground_state": ["The learned potential PET-OMat, first guess at the structure, which DFT may not use (45 atoms): 13 s on 4 vCPUs (AMD EPYC).", "r²SCAN+U single point, 27 runs (spin-polarised): from 24 s (45 atoms, 18 k-points, light settings) to 8.1 min (90 atoms, 36 k-points) on 16 vCPUs, summing to 27 min.", "r²SCAN+U single point, 3 runs (45 atoms, light settings): from 26 s (18 k-points) to 35 s (9 k-points, spin-polarised) on 4 vCPUs (AMD EPYC), summing to 88 s.", "r²SCAN+U search for the lowest filling of the orbitals, 2 runs (45 atoms, 4 k-points, spin-polarised, light settings): 3.1 to 4.6 min each on 16 vCPUs (AMD EPYC).", "r²SCAN+U search for the lowest filling of the orbitals (45 atoms, 4 k-points, spin-polarised, light settings): 70 s on 4 vCPUs (AMD EPYC).", "r²SCAN+U relaxation, 4 runs (spin-polarised): from 67 s (45 atoms, 18 k-points, 8 steps) to 9.0 min (45 atoms, 75 k-points, 25 steps) on 16 vCPUs (AMD EPYC), summing to 16 min.", "r²SCAN+U single point (90 atoms, 16 k-points, spin-polarised, light settings): 6.1 min on 16 vCPUs (AMD EPYC).", "r²SCAN+U single point with band energies, 2 runs (45 atoms, 72 k-points, spin-polarised): 91 s (bands at 29 k-points) and 95 s (bands at 39 k-points) on 16 vCPUs (AMD EPYC).", "Together these used 16 vCPU-hours."]}}